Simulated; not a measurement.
{"formula": "KAgCr2O7", "space_group": "Pnma", "property": "refractive index and optical absorption", "method": {"name": "r²SCAN by independent particles, moved to HSE06's gap, without excitons, local fields, phonons or spin–orbit coupling", "program": "dft", "known_error": "In our tests on 54 crystals with direct gaps over 1.2 eV, it missed the refractive index measured below the gap by 3% on average, while Abbe numbers were about a quarter too high, and absorption near the edge was often only half the measured."}, "notes": ["The chromate ion also absorbs light below this gap, by an excitation within the ion, so the gap is no edge of absorption. The onsets and the Abbe number are then too high, and the index too low.", "The onsets share the error of HSE06's gap. We have no test on chromates, and in our tests on 35 oxides of other early transition metals with wide gaps, HSE06 lay 1.0 eV above the measured edge of absorption on average.", "Coordinates of k are in the reciprocal axes of the conventional cell.", "The remaining notes are on the crystal's structure and ground state.", "The gap in r²SCAN is typically 20 to 30% too narrow, by our tests."], "values": {"refractive_index_at_long_wavelengths": 2.26, "electronic_permittivity": 5.13, "refractive_index_at_589_nm": 2.62, "refractive_index_at_589_nm_by_polarisation": {"along a": 2.23, "along b": 3.27, "along c": 2.2}, "birefringence_at_long_wavelengths": 0.497, "birefringence_at_589_nm": 1.068, "abbe_number": null, "onset_of_direct_absorption_at_1_per_μm_eV": 2.5, "onset_above_band_gap_eV": 0.0, "onset_of_direct_absorption_at_10_per_μm_eV": 2.52, "direct_absorption_at_589_nm_per_μm": 0, "efficiency_of_an_ideal_solar_cell_0.5_μm_thick_by_direct_absorption_percent": 12.6}, "structure": {"cell": {"a": 15.179, "b": 5.82, "c": 7.446}, "sites": [["K", "4c", 0.2106, 0.25, 0.1455], ["Ag", "4c", 0.4512, 0.25, 0.3437], ["Cr", "4c", 0.1462, 0.25, 0.6766], ["Cr", "4c", 0.4425, 0.25, 0.8064], ["O", "4c", 0.0418, 0.25, 0.5725], ["O", "4c", 0.223, 0.25, 0.5305], ["O", "4c", 0.3615, 0.25, 0.9424], ["O", "8d", 0.057, 0.5208, 0.1794], ["O", "8d", 0.1513, 0.0223, 0.8033]], "relaxed_in": "r²SCAN", "starting_structure": "a measured one from the Crystallography Open Database"}, "ground_state": {"method": "r²SCAN", "program": "dft", "energy_above_hull_meV_per_atom": 0, "magnetic_order": "none"}, "notes_on_the_results": {"notes": ["Every transition is moved up by 0.86 eV, which makes the least direct gap 2.49 eV, as in HSE06. That is also its band gap.", "The transition across r²SCAN's least direct gap, at the zone-boundary point k = (0, 0.5, 0), is forbidden or nearly so: its Kane energy 2|p|²/m is under 0.01 eV. The first transition at that point whose mean Kane energy is 1 eV or more lies 0.06 eV higher. But absorption is strong just above that gap, so the transition across the least direct gap doesn't describe the edge.", "Some polarisation reaches 1 per μm at 2.49 eV, and at 2.80 eV all of them do, a spread of 0.31 eV. By axis, it is first reached at 2.74 eV along a, 2.49 eV along b and 2.80 eV along c.", "Up to 9 eV, the mean ε₂, smoothed by 0.1 eV, has 6 peaks, of which the lowest in energy and the most prominent are 6.9 at 2.6 eV, 5.2 at 5.1 eV, 4.7 at 6.6 eV and 4.1 at 8.3 eV.", "The mean index rises by 1.8544 from 656 to 486 nm, for an Abbe number of 0.9, which doesn't count, since the crystal absorbs at or near those wavelengths.", "Sunlight (AM1.5G) offers 6.3 mA/cm² above the band gap of 2.49 eV, of which a film 500 nm thick on a mirror, with no reflection at its front, absorbs 6.2. With only the radiative loss of a perfect absorber with that gap, a film's efficiency would be 12.6%."]}, "run_times": {"this_property": ["HSE06 single point with band energies (44 atoms, 18 k-points, bands at 7 k-points): 34 s on 32 vCPUs (AMD EPYC).", "r²SCAN single point with independent-particle optics (44 atoms, 24 k-points, 12-point k-mesh for the optics, 373 bands, k·p interpolation between the k-points): 3.0 min on 4 vCPUs (AMD EPYC).", "r²SCAN single point with independent-particle optics (44 atoms, 24 k-points, 1 k-point for the optics, 104 empty bands): 34 s on 16 vCPUs (AMD EPYC).", "Together these used 39 vCPU-minutes."]}}